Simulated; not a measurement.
{"formula": "Cu2In2TeS3", "space_group": "C2", "property": "point defect", "of": {"defect": "N on S's site", "site": ["S", "2b", 0, 0.1974, 0.5]}, "method": {"name": "DD-RSH-CAM supercell at one k-point, with the atoms held where r²SCAN left them after a search in PBEsol, and corrected for its size", "program": "VASP 6.6.1, with our DFT code for the band gap and the permittivities, our DFT code for the step to the valence-band top, and pydefect 0.10.1 for the correction", "known_error": "Four deep acceptors' levels were 0.4 to 1.2 eV deeper than measured. Any check of this hybrid's levels against measurement, here or in the notes, used r²SCAN's step from the supercell's highest filled level to the valence-band top. None was repeated with the hybrid's own step, which is used here. That step is calculated in our DFT code, and is taken to be the same in VASP."}, "notes": ["Those differ slightly, which adds to the error of any difference between the runs, and can by itself fail a check.", "Only the nearest neighbours are listed, so longer bonds may be left out.", "The remaining notes are on the crystal's structure and ground state.", "r²SCAN puts Cu's and Ag's filled d levels too high, so such a compound's gap is typically 0.6 to 1.1 eV too narrow, and can close."], "caution": "Some of these results are doubtful; see the notes after them.", "structure": {"cell": {"a": 12.778, "b": 5.715, "c": 5.678, "beta": 116.22}, "sites": [["Cu", "4c", 0.1382, 0, 0.415], ["In", "4c", 0.1297, 0.4597, 0.8648], ["Te", "2a", 0, 0.7695, 0], ["S", "2b", 0, 0.1974, 0.5], ["S", "4c", 0.2498, 0.7282, 0.7255]], "relaxed_in": "r²SCAN", "starting_structure": "a calculated one from the Open Quantum Materials Database"}, "values": {"host_band_gap_eV": 1.33, "stable_charges": [0, -1], "transition_levels": [{"charges": "0/-1", "above_valence_band_eV": 0.94, "below_conduction_band_eV": 0.4}]}, "ground_state": {"method": "r²SCAN", "program": "our DFT code", "energy_above_hull_meV_per_atom": 29, "magnetic_order": "none"}, "notes_on_the_results": {"notes": ["Charges from +1 to −1 were calculated, in a supercell of 48 atoms whose images lie 10.7 Å apart. There, at one mean-value k-point, away from Γ, VASP relaxed ten defect structures with PBEsol, and then, with r²SCAN, the best at each charge that the defect held. A relaxation stops, often at its first step in the second functional, once it is predicted to gain under 4 meV more in the first or 8 meV in the second, and that gain is counted. One that runs out of steps may have up to 50 meV left. The size correction (after Kumagai and Oba) uses a static permittivity of 11.4 to 12.5 by axis, from our DFT code's perturbation theory with r²SCAN. That functional gives this crystal a direct gap of only 0.34 eV, so the permittivity is a rough one, from a coarse k-mesh that avoids the points of high symmetry. Of two sites it is on the one that is lowest at a charge of −1, by 0.10 eV in PBEsol. Its other charges were started only there, and on another site its levels may differ.", "VASP then ran DD-RSH-CAM on two of the defect's structures and on the perfect cell, with the atoms held. Those are the states that were stable in r²SCAN or might become so, and the hybrid hasn't tested any other charge. The valence-band top is the perfect cell's highest level, moved by DD-RSH-CAM's own step from its k-point to the true top, and the gap of 1.3 eV is DD-RSH-CAM's by our DFT code. These values leave out spin–orbit coupling, which narrows the ground state's gap by 0.02 eV. The step from the perfect cell's highest filled level to the valence-band top is 0.24 eV, by two DD-RSH-CAM runs in our DFT code on r²SCAN's structures: the perfect supercell at its one k-point, and the crystal's own cell on a k-mesh. Having only one k-point shifts that level, usually downwards through the exact exchange, and counting the step from it cancels that error. DD-RSH-CAM's share of exact exchange falls from 100% at short range to 10% at long range, which is the inverse of the crystal's electronic permittivity, and is half way between at 0.4 Å. In our tests DD-RSH-CAM gives Cu₂O its measured gap, but makes those of CuCl, CuBr and CuI 0.5 to 0.8 eV too wide.", "As the Fermi level rises through the gap, the defect's charge goes from 0 to −1. (0/−1) lies 0.94 eV above the valence-band top and 0.40 eV below the conduction-band bottom. No positive state was found to be stable in the gap.", "Counting from the valence-band top, the study from r²SCAN's energies, in HSE06's gap of 1.0 eV, has (0/−1) at 0.16 eV. That puts (0/−1) 0.88 eV below HSE06's conduction-band bottom.", "At a charge of −1, it has 2 Cu at 1.97 Å and 2 In at 2.12 Å, where S had 2 Cu at 2.32 Å and 2 In at 2.50 Å. At a charge of 0, with one unpaired electron and 87% of the atoms' spin on one Cu, it has 2 Cu at 1.97 Å and 2 In at 2.13 Å, where S had 2 Cu at 2.32 Å and 2 In at 2.50 Å.", "At a charge of 0, DD-RSH-CAM leaves a force of 1.3 eV/Å, net of any in the perfect cell, on an atom, so that state might gain up to some tenths of an eV by relaxing."]}, "run_times": {"this_property": ["Our DFT code, r²SCAN DFPT permittivity and Born charges with their ground state (8 atoms, 200 k-points, 9×9×9 k-mesh for the density and further k-points of its own for the field's response): 3.0 min on 16 vCPUs (AMD EPYC).", "Our DFT code, RPA@r²SCAN dielectric matrix at one q-point with its ground state (8 atoms, 4 k-points, 776 empty bands, 150 eV screening cutoff): 14 s on 16 vCPUs (AMD EPYC).", "Our DFT code, DD-RSH-CAM single point (8 atoms, 75 k-points): 91 s on 16 vCPUs (AMD EPYC).", "Our DFT code, r²SCAN single point (8 atoms, 48 k-points): 7 s on 4 vCPUs (Intel Xeon 6975P-C).", "Our DFT code, HSE06 single point (8 atoms, 75 k-points): 71 s on 16 vCPUs (AMD EPYC).", "Our DFT code, r²SCAN single point with band energies (8 atoms, 5×5×5 k-mesh, bands at 4 k-points): 12 s on 4 vCPUs (AMD EPYC).", "Our DFT code, r²SCAN DFPT permittivity and Born charges with their ground state (8 atoms, 48 k-points): 5.6 min on 4 vCPUs (Intel Xeon 6975P-C).", "Our DFT code, r²SCAN DFPT Γ-point phonons with their ground state (8 atoms, 48 k-points): 58 min on 4 vCPUs (Intel Xeon 6975P-C).", "pydefect, finite-size charge corrections, 10 runs: 2 s each on 4 vCPUs, summing to 20 s.", "Our DFT code, DD-RSH-CAM single point of the perfect supercell for the step to the valence-band top (48 atoms, 1 k-point): 16 s on 16 vCPUs (Intel Xeon).", "Our DFT code, DD-RSH-CAM single point with band edges for the step to the valence-band top (8 atoms, 125 k-points): 19 s on 16 vCPUs (Intel Xeon).", "Its runs, timed or not, include those on the perfect crystal, and the semilocal search for the defect's structures."]}}